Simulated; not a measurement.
{"material": "amorphous SiO₂/largely crystalline HfO₂ with an oxide layer of 75% Y and 25% Mo", "family": "dipole layers between amorphous silica and largely crystalline hafnia", "design": {"dopant": "Y", "codopant": "Mo", "share": 25}, "added_cations_1e14_per_cm2": {"Mo": 1.81, "Y": 5.44}, "method": "Learned potentials made this structure. NEP89 quenched the two films, and PET-MAD relaxed them, and then, with every mass set to 25 u, melted the middle of the stack at 5000 K, held it at 3200 K for 4.5 ps, cooled it to 1400 K in 9 ps and then to 100 K, and relaxed it. r²SCAN at 500 eV (PAW, Γ point, dipole correction) then relaxed it for up to 12 steps, towards 0.12 eV/Å. Atoms tagged 0 stayed where the potentials put them, and those tagged 2 moved as one body. The undoped stacks' and crystalline oxides' values were calculated beforehand in the DFT code, with the same PAW files. A threshold shift is the vacuum step of a blank, which is the same stack with a layer of HfO₂, less this stack's.", "check_against_measurements": "This method missed its check: for six elements, differences between mean shifts were 0.32 V off, where 0.25 was allowed and predicting no change gives 0.44. That supports a large change's direction, and not its size. The other quantities are unchecked. No measured shift was compared for Mo. Measured with Y alone, in other stacks: −0.14 V for 0.1 nm of its oxide, and −0.22 V for 0.7 nm (Zheng et al., IEEE Transactions on Electron Devices, 2022).", "limits": "There is no silicon channel, gate metal or fixed charge, and the layer was put at the interface by hand. The potentials have no explicit long-range electrostatics. PET-MAD's energies favour large dipoles more than r²SCAN's do, so it probably exaggerates differences between layers. The slab's free faces can set its gap. The melt's height is fixed by an assumed volume for each oxide, which the added thickness mostly repeats.", "note": "This is one small glass. Its step scatters from glass to glass by 0.6 to 1.2 V, depending on the layer, so only the mean of many is a prediction. A state's shares are as the DFT code divides it among the atoms, and another division would give other shares.", "zero_of_the_shifts": "The blank only adds HfO₂ to HfO₂, which should shift nothing, yet its vacuum step lies 0.26 ± 0.05 V from that of the stack with no layer, for an unknown cause. So the zero of these shifts is unsure by about that much, and those from the blank were mostly more negative than the measured ones.", "threshold_shift_of_all_cells_V": {"mean": -0.419, "standard_error": 0.08, "cells": 128, "mean_from_the_stack_with_no_layer": -0.154}, "r2SCAN": {"vacuum_step_hafnia_less_silica_eV": -3.113, "slab_gap_eV": 2.323, "highest_filled_state_shares": {"O": 0.95, "Si": 0.04, "Hf": 0.0, "Y": 0.01, "Mo": 0.0}, "lowest_empty_state_shares": {"O": 0.39, "Si": 0.0, "Hf": 0.03, "Y": 0.04, "Mo": 0.55}, "threshold_shift_V": 1.453, "largest_force_left_eV_per_angstrom": 0.088, "dopants": {"Mo": {"effective_coordination_number": 3.93, "oxygen_bond_angstrom": 1.778, "share_of_its_oxygens_on_Si": 0.12, "share_of_its_oxygens_on_Hf": 0.25}, "Y": {"effective_coordination_number": 4.91, "oxygen_bond_angstrom": 2.229, "share_of_its_oxygens_on_Si": 0.37, "share_of_its_oxygens_on_Hf": 0.48}}, "Si_O_Si_bridges": 43, "oxygens_on_one_Si": 10, "O_O_bonds": 0}, "structure_from_the_learned_potentials": {"cell_angstrom": [10.5, 10.5, 30.0], "elements": "O O O O O O Si O O O O Si O Si O O O O O O Si Si O O O Si O O Si Si O O Si O O O Si Si O O O Si O Si O Si O O O O O Si Si Si O O Si Si O Si O Si O Si O O O Si O O O Si O Hf Hf O O Hf O Hf Hf O O Hf O O Hf O O O O O Hf Hf Hf O O O O O O Hf O Hf O O O Hf O Hf O Hf Hf Hf O O Hf O O O O O O Hf O O O O O O O O Hf O O O Hf Hf O O Hf Hf O O O O O O O O O Y O O O O O Y O O Y Mo Mo Y O Y Y", "tags": "01110010100100101010101110010100001011001011010001100111001001001101110112221122112222222111111122212222122211122111112121111222112112212122211111111111111111111111111", "positions_angstrom": [[5.513, 0.102, 5.703], [9.466, 1.126, 10.131], [1.444, 4.949, 10.571], [6.098, 7.132, 10.575], [1.048, 9.253, 6.467], [4.401, 6.578, 8.592], [4.336, 3.438, 9.835], [0.268, 1.223, 5.662], [10.364, 1.314, 12.447], [9.171, 1.807, 7.648], [7.974, 6.078, 5.534], [2.326, 0.505, 15.048], [6.774, 4.021, 6.512], [9.333, 6.546, 8.276], [6.878, 7.94, 13.017], [2.059, 8.61, 8.78], [9.366, 6.22, 9.89], [5.366, 3.629, 8.594], [9.368, 3.666, 11.259], [2.837, 3.448, 9.154], [5.033, 7.755, 9.538], [8.251, 4.642, 6.313], [4.256, 4.733, 10.864], [1.964, 6.915, 16.747], [6.32, 10.208, 14.149], [6.03, 10.327, 8.717], [4.247, 4.987, 6.549], [6.395, 10.495, 10.243], [10.263, 1.562, 8.801], [2.315, 8.8, 10.366], [8.074, 7.434, 7.721], [4.642, 2.486, 6.295], [9.298, 1.867, 6.028], [9.106, 3.44, 5.591], [2.161, 0.462, 13.397], [2.879, 0.58, 6.202], [9.187, 2.013, 11.515], [1.394, 6.076, 11.695], [4.71, 0.629, 8.177], [7.489, 8.835, 5.607], [4.728, 2.206, 10.747], [4.408, 0.924, 6.587], [1.586, 7.605, 11.208], [1.4, 0.938, 12.04], [7.22, 0.104, 7.664], [4.116, 4.925, 12.457], [5.75, 8.758, 8.48], [9.016, 5.047, 7.702], [2.831, 7.26, 6.646], [1.853, 2.342, 11.32], [1.754, 10.206, 10.981], [1.318, 0.357, 6.583], [1.547, 7.996, 7.373], [1.574, 3.407, 10.109], [2.657, 5.817, 12.756], [5.334, 5.92, 12.856], [7.268, 7.373, 6.288], [4.265, 6.544, 6.97], [6.44, 2.353, 15.508], [5.257, 3.793, 6.981], [1.049, 0.831, 8.12], [6.533, 6.672, 12.057], [5.643, 7.14, 6.327], [7.098, 10.354, 6.052], [3.693, 1.286, 15.361], [3.93, 8.569, 10.465], [0.276, 7.023, 7.656], [5.934, 8.556, 14.203], [7.794, 5.677, 11.924], [0.342, 3.029, 9.18], [8.124, 0.929, 5.39], [9.223, 5.302, 11.273], [2.131, 1.963, 20.87], [0.42, 1.918, 24.179], [0.42, 7.172, 24.177], [5.673, 3.071, 24.601], [9.368, 1.949, 20.442], [3.403, 5.642, 17.269], [9.174, 8.322, 24.602], [9.171, 9.757, 23.073], [8.984, 3.518, 19.225], [9.23, 9.941, 20.928], [2.165, 8.32, 24.603], [7.42, 7.174, 24.182], [7.42, 0.668, 22.593], [3.92, 0.668, 22.591], [2.17, 4.506, 23.081], [5.671, 8.322, 24.61], [9.171, 5.88, 24.551], [5.688, 10.365, 20.798], [7.092, 2.405, 19.438], [2.129, 4.787, 21.029], [7.618, 0.756, 20.491], [0.656, 2.85, 16.834], [5.63, 3.746, 19.121], [3.677, 9.928, 18.894], [7.424, 3.394, 22.786], [3.92, 5.919, 22.595], [0.423, 5.911, 22.598], [0.428, 4.549, 19.078], [0.422, 3.385, 22.788], [3.92, 7.17, 24.182], [5.667, 0.63, 24.547], [2.169, 9.755, 23.072], [3.788, 4.876, 19.224], [0.42, 8.635, 22.779], [2.173, 5.878, 24.552], [5.672, 4.511, 23.076], [4.198, 2.331, 19.414], [3.738, 0.623, 20.48], [7.674, 10.063, 18.92], [5.67, 9.759, 23.078], [9.174, 4.509, 23.08], [7.393, 6.26, 20.44], [2.049, 7.17, 19.93], [9.302, 7.265, 20.421], [2.29, 3.372, 19.47], [2.568, 3.694, 17.286], [2.168, 3.067, 24.609], [5.631, 7.398, 20.595], [3.921, 3.393, 22.791], [0.404, 7.302, 14.672], [4.343, 7.2, 18.215], [3.877, 6.41, 20.499], [7.417, 7.486, 18.619], [9.169, 0.628, 24.546], [3.921, 8.642, 22.793], [0.42, 0.661, 22.594], [9.273, 3.053, 17.365], [9.09, 4.805, 20.941], [7.419, 5.92, 22.598], [5.373, 4.473, 17.24], [0.529, 0.693, 20.393], [9.171, 3.07, 24.606], [5.668, 5.88, 24.55], [5.762, 0.035, 17.097], [7.421, 1.924, 24.175], [0.456, 5.986, 20.502], [7.42, 8.642, 22.791], [2.169, 0.625, 24.544], [3.919, 1.92, 24.177], [9.155, 8.722, 19.038], [2.118, 9.952, 21.003], [0.346, 9.825, 18.866], [7.762, 1.8, 12.165], [10.392, 5.894, 12.281], [4.151, 3.612, 13.349], [0.526, 4.785, 15.971], [7.451, 4.93, 18.865], [1.006, 1.96, 18.645], [1.078, 1.417, 15.619], [4.389, 3.269, 15.411], [8.675, 6.098, 15.881], [3.953, 5.696, 15.416], [4.387, 8.513, 13.82], [10.17, 7.556, 17.621], [5.757, 4.799, 20.881], [5.666, 8.988, 18.785], [2.283, 9.505, 15.745], [8.361, 0.356, 16.16], [6.753, 6.26, 16.868], [10.394, 6.456, 16.097], [6.735, 0.623, 15.768], [2.772, 7.453, 14.599], [6.28, 7.966, 15.67], [2.068, 8.789, 17.961], [5.864, 0.975, 11.964]]}, "structure_after_r2SCAN": {"cell_angstrom": [10.5, 10.5, 30.0], "elements": "O O O O O O Si O O O O Si O Si O O O O O O Si Si O O O Si O O Si Si O O Si O O O Si Si O O O Si O Si O Si O O O O O Si Si Si O O Si Si O Si O Si O Si O O O Si O O O Si O Hf Hf O O Hf O Hf Hf O O Hf O O Hf O O O O O Hf Hf Hf O O O O O O Hf O Hf O O O Hf O Hf O Hf Hf Hf O O Hf O O O O O O Hf O O O O O O O O Hf O O O Hf Hf O O Hf Hf O O O O O O O O O Y O O O O O Y O O Y Mo Mo Y O Y Y", "tags": "01110010100100101010101110010100001011001011010001100111001001001101110112221122112222222111111122212222122211122111112121111222112112212122211111111111111111111111111", "positions_angstrom": [[5.513, 0.102, 5.703], [9.487, 1.156, 10.151], [1.457, 5.046, 10.512], [6.169, 7.194, 10.537], [1.048, 9.253, 6.467], [4.401, 6.578, 8.592], [4.328, 3.489, 9.823], [0.268, 1.223, 5.662], [10.422, 1.327, 12.446], [9.171, 1.807, 7.648], [7.974, 6.078, 5.534], [2.535, 0.792, 14.925], [6.774, 4.021, 6.512], [9.333, 6.546, 8.276], [7.008, 8.015, 12.983], [2.059, 8.61, 8.78], [9.375, 6.237, 9.894], [5.366, 3.629, 8.594], [9.431, 3.705, 11.288], [2.837, 3.448, 9.154], [5.04, 7.754, 9.526], [8.251, 4.642, 6.313], [4.279, 4.831, 10.798], [2.153, 7.242, 16.547], [6.602, 10.414, 14.005], [6.03, 10.327, 8.717], [4.247, 4.987, 6.549], [6.4, 10.524, 10.24], [10.263, 1.562, 8.801], [2.33, 8.852, 10.343], [8.074, 7.434, 7.721], [4.642, 2.486, 6.295], [9.298, 1.867, 6.028], [9.106, 3.44, 5.591], [2.319, 0.635, 13.305], [2.879, 0.58, 6.202], [9.24, 2.052, 11.531], [1.389, 6.168, 11.647], [4.71, 0.629, 8.177], [7.489, 8.835, 5.607], [4.701, 2.29, 10.788], [4.408, 0.924, 6.587], [1.537, 7.718, 11.215], [1.461, 1.032, 11.985], [7.22, 0.104, 7.664], [4.13, 5.087, 12.372], [5.75, 8.758, 8.48], [9.016, 5.047, 7.702], [2.831, 7.26, 6.646], [1.833, 2.466, 11.312], [1.826, 10.287, 10.944], [1.318, 0.357, 6.583], [1.547, 7.996, 7.373], [1.55, 3.486, 10.067], [2.694, 5.978, 12.676], [5.345, 6.082, 12.786], [7.268, 7.373, 6.288], [4.265, 6.544, 6.97], [6.699, 2.676, 15.19], [5.257, 3.793, 6.981], [1.049, 0.831, 8.12], [6.603, 6.761, 12.018], [5.643, 7.14, 6.327], [7.098, 10.354, 6.052], [3.926, 1.541, 15.209], [3.928, 8.536, 10.476], [0.276, 7.023, 7.656], [6.115, 8.807, 14.093], [7.819, 5.706, 11.943], [0.33, 3.053, 9.152], [8.124, 0.929, 5.39], [9.248, 5.335, 11.278], [2.335, 2.395, 20.669], [0.621, 2.406, 23.975], [0.621, 7.661, 23.973], [5.874, 3.559, 24.397], [9.569, 2.382, 20.234], [3.612, 6.01, 17.061], [9.375, 8.811, 24.398], [9.372, 10.246, 22.869], [9.175, 3.951, 19.038], [9.437, 10.387, 20.729], [2.366, 8.809, 24.399], [7.621, 7.662, 23.978], [7.621, 1.157, 22.389], [4.12, 1.157, 22.386], [2.371, 4.995, 22.876], [5.872, 8.81, 24.406], [9.372, 6.368, 24.347], [5.89, 10.817, 20.599], [7.288, 2.841, 19.29], [2.318, 5.23, 20.826], [7.82, 1.177, 20.28], [0.842, 3.238, 16.626], [5.821, 4.16, 18.958], [3.885, 10.32, 18.688], [7.625, 3.883, 22.582], [4.121, 6.408, 22.391], [0.624, 6.4, 22.394], [0.617, 4.986, 18.882], [0.623, 3.874, 22.584], [4.121, 7.659, 23.978], [5.868, 1.119, 24.343], [2.37, 10.244, 22.868], [3.986, 5.271, 19.036], [0.621, 9.124, 22.575], [2.374, 6.366, 24.348], [5.873, 4.999, 22.872], [4.395, 2.74, 19.209], [3.949, 1.033, 20.254], [7.877, 10.484, 18.719], [5.871, 10.247, 22.874], [9.375, 4.997, 22.875], [7.602, 6.724, 20.231], [2.254, 7.597, 19.719], [9.512, 7.717, 20.212], [2.48, 3.796, 19.278], [2.744, 4.083, 17.093], [2.369, 3.556, 24.404], [5.856, 7.864, 20.389], [4.122, 3.882, 22.587], [0.594, 7.7, 14.472], [4.547, 7.554, 18.07], [4.114, 6.854, 20.255], [7.635, 7.897, 18.407], [9.37, 1.116, 24.342], [4.122, 9.13, 22.589], [0.621, 1.15, 22.39], [9.462, 3.468, 17.187], [9.29, 5.261, 20.744], [7.62, 6.409, 22.394], [5.582, 4.795, 17.064], [0.729, 1.131, 20.178], [9.372, 3.558, 24.402], [5.869, 6.368, 24.346], [6.046, 0.486, 16.879], [7.622, 2.413, 23.971], [0.663, 6.433, 20.292], [7.62, 9.131, 22.587], [2.37, 1.114, 24.34], [4.12, 2.409, 23.972], [9.367, 9.154, 18.814], [2.318, 10.394, 20.803], [0.558, 10.252, 18.667], [7.818, 1.868, 12.196], [10.42, 5.936, 12.286], [4.133, 3.804, 13.301], [0.705, 5.167, 15.754], [7.634, 5.357, 18.682], [1.186, 2.391, 18.459], [1.32, 1.751, 15.496], [4.613, 3.526, 15.289], [8.883, 6.52, 15.738], [4.206, 6.091, 15.245], [4.581, 8.866, 13.654], [10.415, 7.969, 17.441], [5.935, 5.275, 20.689], [5.876, 9.401, 18.493], [2.483, 9.805, 15.629], [8.65, 0.704, 15.974], [6.96, 6.587, 16.694], [10.613, 6.851, 15.901], [7.036, 0.966, 15.524], [2.958, 7.773, 14.363], [6.394, 8.321, 15.608], [2.249, 9.142, 17.781], [5.904, 1.066, 11.917]]}, "run_times": ["melt and quench of 2 cells with the learned potential PET-MAD, 64 runs (167 atoms): 3,238 to 5,527 s each on 4 vCPUs (AMD EPYC, Intel Xeon).", "r²SCAN relaxation, 128 runs (167 atoms): 131 to 953 s each on 16 vCPUs (AMD EPYC, Intel Xeon).", "HSE06 single point, 4 runs (167 atoms): 482 to 805 s each on 16 vCPUs (AMD EPYC, Intel Xeon)."]}